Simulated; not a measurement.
{"formula": "CaPdO3", "space_group": "Cmcm", "property": "effective masses", "method": {"name": "r²SCAN without spin–orbit coupling or phonons, as the bare bands' conductivity masses, averaged over each edge's carriers at 300 K", "program": "The DFT code and BoltzTraP2 26.3.1", "known_error": "We have no test on the edges of a gap that may lie between d levels, whose masses depend strongly on the functional."}, "notes": ["A carrier's mass is the harmonic mean over directions.", "The distance to the next band is the least at one k-point, among the states within 0.1 eV of the edge.", "Values are capped at 50 mₑ. A heavier mass is only rough, and the interpolation's noise can make it far too light.", "Coordinates of k are in the reciprocal axes of the conventional cell."], "caution": "Some of these results are doubtful; see the notes after them.", "values": {"electron_mass_mₑ": 1.3, "electron_masses_by_direction_mₑ": {"along a": 0.81, "along b": 1.0, "along c": 5.0}, "electron_density_of_states_mass_mₑ": 3.7, "effective_density_of_conduction_states_at_300_K_per_cm3": 1.8e+20, "conduction_bottom_at": "near k = (0.33, 1, 0.25)", "distance_to_the_next_conduction_band_eV": 0.0, "hole_mass_mₑ": 2.5, "hole_masses_by_direction_mₑ": {"along c": 1.1, "along a": 3.2, "along b": "over 50"}, "hole_density_of_states_mass_mₑ": 5.3, "effective_density_of_valence_states_at_300_K_per_cm3": 3.1e+20, "valence_top_at": "near k = (0, 0.53, 0)", "distance_to_the_next_valence_band_eV": 0.25}, "structure": {"cell": {"a": 3.096, "b": 9.83, "c": 7.367}, "sites": [["Ca", "4c", 0, 0.2516, 0.25], ["Pd", "4a", 0, 0, 0], ["O", "4c", 0, 0.9215, 0.25], ["O", "8f", 0, 0.3705, 0.5473]], "relaxed_in": "r²SCAN", "starting_structure": "a calculated one from the Open Quantum Materials Database"}, "ground_state": {"method": "r²SCAN", "program": "dft", "energy_above_hull_meV_per_atom": 8, "magnetic_order": "none"}, "notes_on_the_results": {"notes": ["Holes, whose edge lies at a point near k = (0, 0.53, 0): 1.14 mₑ along c, 3.16 along a and 92 along b, with a harmonic mean of 2.50. Their density-of-states mass, with all bands and valleys, is 5.30 mₑ. At the edge's own wavevector, the next band lies 0.41 eV lower. Among the states within 0.1 eV of the edge, that vertical distance falls to about 0.25 eV.", "The gap of these bands, 1.09 eV, is well under HSE06's with spin–orbit coupling, 2.50, so their edges may be other states than the real ones, or have other shapes.", "The remaining notes are on the crystal's structure and ground state.", "The crystal lies 8 meV per atom above another structure of this formula, one built by analogy with a form of CaRhO₃, in space group P2_1/m.", "In our tests on compounds of Rh, Ir, Pd, Pt or Au with oxygen or a halogen, so narrow a gap in r²SCAN was typically 45 to 65% narrower than HSE06's, which may itself be too wide."]}, "run_times": {"this_property": ["r²SCAN single point with band energies, 2 runs (10 atoms, 96 k-points): 8 s (bands at 2 k-points) and 13 s (bands at 88 k-points) on 4 vCPUs (Intel Xeon).", "r²SCAN single point with band energies, 4 runs (10 atoms, 96 k-points): from 11 s (bands at 320 k-points) to 24 s (bands at 288 k-points) on 16 vCPUs (Intel Xeon), summing to 65 s.", "BoltzTraP2, band interpolation and Boltzmann transport (10 atoms, 5 bands, 595 irreducible k-points): 9 s on 4 vCPUs (AMD EPYC).", "Together these used 19 vCPU-minutes."]}}